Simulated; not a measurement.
{"formula": "Cs2Na2IrO4", "space_group": "C2/m", "property": "a calculation that gave no result", "of": {"calculation": "the phonons' Boltzmann equation", "settings": {"functional": "r2SCAN", "temperature": 300, "grain": 100}}, "method": {"name": "the phonons' Boltzmann equation, for the crystal as relaxed in r²SCAN", "program": "dft"}, "notes": ["The remaining notes are on the crystal's structure and ground state.", "With spin–orbit coupling a gap in r²SCAN is usually too narrow, so it needn't be nearer the real one than the gap without.", "The magnetic orders were compared without spin–orbit coupling, which is strong on Ir, and can change which is lowest.", "r²SCAN can choose the wrong magnetic order, or give one to a crystal that really has none."], "caution": "Some of these results are doubtful; see the notes after them.", "structure": {"cell": {"a": 11.974, "b": 5.915, "c": 9.6, "beta": 104.26}, "sites": [["Cs", "4i", 0.1636, 0, 0.3628], ["Cs", "4i", 0.1734, 0, 0.7432], ["Na", "4i", 0.2839, 0, 0.0749], ["Na", "4i", 0.4757, 0, 0.8439], ["Ir", "2a", 0, 0, 0], ["Ir", "2d", 0, 0.5, 0.5], ["O", "4i", 0.3759, 0, 0.5932], ["O", "4i", 0.3947, 0, 0.3128], ["O", "8j", 0.1166, 0.2289, 0.0293]], "relaxed_in": "r²SCAN", "starting_structure": "a calculated one from the Materials Project"}, "ground_state": {"method": "r²SCAN", "program": "dft", "energy_above_hull_meV_per_atom": 4, "magnetic_order": "antiferromagnetic"}, "notes_on_the_results": {"notes": ["The conductivity isn't settled, since the fitted force constants miss the harmonic forces by 38.1%, where the limit is 15%. That is a failure of the fit, which in a magnet or a metal can come of the electrons changing their state as the atoms move.", "The remaining notes are on the crystal's structure and ground state.", "The ground state's band edges weren't searched for again with spin–orbit coupling, so its gap with that may be too wide.", "Without a U, the gap in r²SCAN of a compound with moments on an open d shell can be several times too narrow."]}, "run_times": {"this_calculation": ["Drawing of randomly displaced supercells: 2 s on 4 vCPUs (AMD EPYC).", "r²SCAN single point, 44 runs (spin-polarised): from 25 s (108 atoms, 3 k-points) to 6.2 min (180 atoms, 2×2×2 k-mesh) on 16 vCPUs, summing to 71 min.", "PBEsol+U single point, 4 runs (36 atoms, spin-polarised): from 11 s (18 k-points) to 41 s (96 k-points) on 16 vCPUs (AMD EPYC), summing to 99 s.", "PBEsol+U search for the lowest filling of the orbitals (36 atoms, 8 k-points, spin-polarised, light settings): 35 s on 4 vCPUs (AMD EPYC).", "PBEsol+U relaxation (36 atoms, 36 k-points, spin-polarised, 9 steps): 68 s on 16 vCPUs (AMD EPYC).", "PBEsol+U single point with band energies, 2 runs (36 atoms, 72 k-points, spin-polarised): 32 s (bands at 7 k-points) and 1.9 min (bands at 147 k-points) on 16 vCPUs (AMD EPYC).", "PBEsol+U DFPT permittivity and Born charges with their ground state (36 atoms, 72 k-points, further k-points of its own for the field's response, spin-polarised): 5.0 min on 16 vCPUs (AMD EPYC).", "phono3py, harmonic phonons, after a fit of force constants to given forces (18 atoms, 450 q-points): 2.6 min on 16 vCPUs (AMD EPYC).", "Together these used 22 vCPU-hours."]}}